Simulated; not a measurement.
{"formula": "Hf5NiSb3", "space_group": "P6_3/mcm", "property": "electric field gradients and quadrupole couplings", "method": {"name": "r²SCAN", "program": "our DFT code", "known_error": "In our tests on 74 crystals, 83 quadrupole couplings of various elements lay typically 10% from the measured ones, and within 25% four times in five, though small ones can be far off."}, "notes": ["The gradients are for atoms at rest. Vzz is the tensor's principal value of largest size. A coupling is the size of eQVzz/h, for the isotope's tabulated quadrupole moment Q (Stone, IAEA, INDC(NDS)-0833, 2021). A site's number counts its element's sites in the structure's order.", "Spin–orbit coupling is left out, which can move the gradients at and beside Hf and Sb. In our tests it moved some heavy elements' by next to nothing, and Bi's in Bi₂Se₃ by over half.", "The gradient at Ni is less sure than the known error says. In our repeats of gradients over 0.3 × 10²¹ V/m² that passed our other checks, our DFT code's and VASP's sizes differed by over a quarter at 17 of 48 sites of Ni and 12 of 44 of Ir, against 4% of all others."], "caution": "Some of these results are doubtful; see the notes after them.", "structure": {"cell": {"a": 8.536, "c": 5.692}, "sites": [["Hf", "4d", "1/3", "2/3", 0], ["Hf", "6g", 0.2552, 0, 0.25], ["Ni", "2b", 0, 0, 0], ["Sb", "6g", 0.6106, 0, 0.25]], "relaxed_in": "r²SCAN", "starting_structure": "a calculated one from the Materials Project"}, "values": {"sites": {"Hf1": {"Vzz_1e21_V_per_m2": -6.46, "asymmetry": 0.0, "isotope": "177Hf", "quadrupole_coupling_size_MHz": 526, "highest_NQR_line_MHz": 113}, "Hf2": {"Vzz_1e21_V_per_m2": -8.16, "asymmetry": 0.64, "isotope": "177Hf", "quadrupole_coupling_size_MHz": 665, "highest_NQR_line_MHz": 136}, "Ni": {"Vzz_1e21_V_per_m2": 4.98, "asymmetry": 0.0, "isotope": "61Ni", "quadrupole_coupling_size_MHz": 19.5, "highest_NQR_line_MHz": 9.75}, "Sb": {"Vzz_1e21_V_per_m2": -4.07, "asymmetry": 0.83, "Vzz_axis": "at right angles to c", "isotope": "121Sb", "quadrupole_coupling_size_MHz": 53.4, "highest_NQR_line_MHz": 14.5}}}, "ground_state": {"method": "r²SCAN", "program": "our DFT code", "energy_above_hull_meV_per_atom": 11, "magnetic_order": "none"}, "notes_on_the_results": {"notes": ["By Löwdin's projections, Sb's p orbital along the axis of Vzz holds 1.22 electrons, and the two across it 1.19 each on average. These counts move charge from anions to cations, so they compare only between sites with like neighbours, and to about 0.03 electron. In our tests an imbalance of under 0.2 electron followed the gradient poorly.", "At Hf1, Hf2 and Ni, a coarser mesh of k-points may change the gradient by up to a quarter, or by 0.04 × 10²¹ V/m² where it is small.", "Where the asymmetry is near 1, Vzz's sign and axis say little."]}, "run_times": {"this_property": ["Our DFT code, r²SCAN single point with electric field gradients, 2 runs (18 atoms): 21 s (324 k-points) and 38 s (704 k-points) on 16 vCPUs (AMD EPYC).", "Our DFT code, r²SCAN single point (18 atoms, 324 k-points): 45 s on 16 vCPUs (AMD EPYC).", "Together these used 28 vCPU-minutes."]}}